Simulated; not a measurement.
{"formula": "Ce4RuAt5", "space_group": "C2/m", "property": "band gap", "method": {"name": "HSE06, without phonons or spin–orbit coupling", "program": "dft", "known_error": "In our tests HSE06 gave no result for about one crystal in 500."}, "notes": ["The remaining notes are on the crystal's structure and ground state.", "Nearly all the compounds of At from which the hull is built are copies of like elements' compounds, so a missing competing phase is likelier than usual.", "r²SCAN leaves the 4f electron of trivalent Ce at the Fermi level, which can make an insulator a metal. A partly filled 4f shell has several states in r²SCAN, and a calculation can end in one that is up to 0.1 eV per atom above the lowest. Spin–orbit coupling, left out unless a result names it, is strong in At. In our r²SCAN tests it raised four astatides' formation energies by 0.2 eV per At atom, lowered KAtF₄'s by as much, and narrowed the astatides' gaps by up to 0.9 eV.", "Beside the open 4f shell of trivalent Ce, Eu or Yb, the gap in r²SCAN+rVV10 usually opens at the 4f levels, and was 4 to 8 times too narrow in our tests on five oxides.", "r²SCAN+rVV10 can choose the wrong magnetic order, or give one to a crystal that really has none."], "caution": "The crystal's structure or ground state is in some doubt; see the notes after the results.", "structure": {"cell": {"a": 19.76, "b": 4.381, "c": 9.245, "beta": 103.64}, "sites": [["Ce", "4i", 0.138, 0, 0.0706], ["Ce", "4i", 0.5005, 0, 0.2081], ["Ru", "2a", 0, 0, 0], ["At", "2c", 0, 0, 0.5], ["At", "4i", 0.326, 0, 0.1801], ["At", "4i", 0.3278, 0, 0.6496]], "relaxed_in": "r²SCAN+rVV10", "starting_structure": "a guess, made by putting other elements into another crystal's structure, with its cell estimated from like compounds, by learned potentials and a fit to DFT's volumes"}, "values": {"band_gap_eV": null}, "ground_state": {"method": "r²SCAN+rVV10", "program": "dft", "energy_above_hull_meV_per_atom": 0, "band_gap_eV": 0.25, "magnetic_order": "antiferromagnetic"}, "notes_on_the_results": {"notes": ["HSE06 gave no result. The run of HSE06 didn't finish.", "The remaining notes are on the crystal's structure and ground state.", "The crystal's strongest bonds, judged by their lengths, formed layers before its relaxation, and now form a three-dimensional network.", "One compound that might be among its lowest competing phases, Ce₃RuAt₃ (structure by analogy, space group P2_1/m, with 14 atoms in its primitive cell), went uncalculated, so the energy above the hull may be too low.", "Relaxing the crystal in its magnetic order failed or led to another order, so its structure is not its own minimum.", "A further run with spin–orbit coupling ended with markedly other moments than the ground state's, which may or may not be the coupling's doing."]}, "run_times": {"this_property": ["HSE06 single point with band energies, with its SCF unconverged, 3 runs (20 atoms, 12 k-points, bands at 7 k-points, spin-polarised): 4.7 to 7.8 min each on 32 vCPUs, summing to 18 min.", "HSE06 single point with band energies, unfinished (20 atoms, 12 k-points, bands at 7 k-points, spin-polarised): 10 h on 32 vCPUs (Intel Xeon).", "PBEsol+U single point, with its SCF unconverged, 2 runs (20 atoms, 6 k-points, spin-polarised): 3.4 to 7.2 min each on 4 vCPUs (AMD EPYC).", "PBEsol+U single point (20 atoms, 6 k-points, spin-polarised): 39 min on 16 vCPUs (Intel Xeon).", "PBEsol+U single point (20 atoms, 6 k-points, spin-polarised): 1.7 min on 4 vCPUs (AMD EPYC).", "PBEsol+U search for the lowest filling of the orbitals (20 atoms, 6 k-points, spin-polarised, light settings): 2.5 min on 4 vCPUs (AMD EPYC).", "Together these used 341 vCPU-hours."]}}